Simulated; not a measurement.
{"formula": "PtCu3", "space_group": "Pm-3m", "property": "relaxed structure and ground state", "method": {"name": "PBE+D3", "program": "dft", "in_general": "The crystal is relaxed with density functional theory in a plane-wave PAW code, using PBE+D3, with spin. That is PBE, a GGA functional, with the D3(BJ) correction for dispersion forces. DFT starts from a learned potential's guess (PET-MAD or PET-OMat) where that lies near the starting structure, and from the starting structure too where the guess goes far. A few collinear magnetic orders are tried wherever a moment survives, and the relaxation keeps the starting symmetry unless such an order lowers it. All this is at 0 K, for perfectly ordered crystals, without zero-point energy, spin–orbit coupling or a Hubbard U."}, "values": {"volume_Å3_per_atom": 12.37, "density_g_per_cm3": 12.95, "formation_energy_eV_per_atom": -0.127, "band_gap_eV": 0.0, "magnetic_order": "none"}, "structure": {"cell": {"a": 3.671}, "sites": [["Pt", "1a", 0, 0, 0], ["Cu", "3c", 0, 0.5, 0.5]], "relaxed_in": "PBE+D3", "starting_structure": "a calculated one from the Materials Project", "before_relaxation": {"space_group": "Pm-3m", "cell": {"a": 3.683}, "sites": [["Pt", "1a", 0, 0, 0], ["Cu", "3c", 0, 0.5, 0.5]]}}, "notes_on_the_results": {"notes": ["Relaxed PtCu₃: space group Pm-3m, 4 atoms in the primitive cell, 12.37 Å³ per atom, 12.95 g/cm³", "Neighbours: Pt has 12 Cu at 2.60 Å [cuboctahedron]. Cu has 4 Pt at 2.60 Å and 8 Cu at 2.60 Å [cuboctahedron]. The shortest Pt–Pt distance is 3.67 Å.", "Formation energy: −0.127 eV per atom, from fcc Pt (space group Fm-3m) and fcc Cu (space group Fm-3m).", "Magnetism: no moments. No lower state came from starting with parallel spins.", "Band gap (PBE+D3): none, so it is a metal. The density of states at the Fermi level, averaged over about 0.1 eV, is 0.44 per eV per atom."]}, "run_times": {"this_calculation": ["PBE+D3 single point, 4 runs (4 atoms): from 3 s (256 k-points, spin-polarised) to 4 s (686 k-points, spin-polarised, light settings) on 4 vCPUs (AMD EPYC), summing to 14 s.", "PBE+D3 relaxation, 2 runs (4 atoms): 4 s (686 k-points, 5 steps) and 7 s (4,394 k-points, 4 steps) on 4 vCPUs (AMD EPYC).", "PBE+D3 single point with band energies (4 atoms, 864 k-points, bands at 176 k-points): 5 s on 4 vCPUs (AMD EPYC).", "s-dftd3, D3 dispersion energies at several volumes (4 atoms): 1 s on 4 vCPUs (AMD EPYC).", "Together these used 2.1 vCPU-minutes."]}}